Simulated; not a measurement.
{"formula": "SrCa2F6", "space_group": "I4/mmm", "property": "refractive index and optical absorption", "method": {"name": "r²SCAN by independent particles, moved to HSE06's gap, without excitons, local fields, phonons or spin–orbit coupling", "program": "dft", "known_error": "In our tests on 54 crystals with direct gaps over 1.2 eV, it missed the refractive index measured below the gap by 3% on average, while Abbe numbers were about a quarter too high, and absorption near the edge was often only half the measured."}, "notes": ["The onsets rest on HSE06's gap, which is too narrow in such halides, and leave out excitons, which lower a real edge and so take back part of that error. In our tests on five, that gap lay from 1.5 eV under the measured edge of absorption to 0.3 above it.", "The remaining notes are on the crystal's structure and ground state.", "The gap of a halide in r²SCAN is typically 25 to 35% too narrow, by our tests."], "values": {"refractive_index_at_long_wavelengths": 1.46, "electronic_permittivity": 2.14, "refractive_index_at_589_nm": 1.47, "birefringence_at_long_wavelengths": 0.001, "birefringence_at_589_nm": 0.001, "abbe_number": 110, "onset_of_direct_absorption_at_1_per_μm_eV": 9.35, "onset_above_band_gap_eV": 0.19, "onset_of_direct_absorption_at_10_per_μm_eV": 9.81, "direct_absorption_at_589_nm_per_μm": 0, "efficiency_of_an_ideal_solar_cell_0.5_μm_thick_by_direct_absorption_percent": 0.0}, "structure": {"cell": {"a": 3.922, "c": 16.75}, "sites": [["Sr", "2a", 0, 0, 0], ["Ca", "4e", 0, 0, 0.3301], ["F", "4d", 0, 0.5, 0.25], ["F", "8g", 0, 0.5, 0.0893]], "relaxed_in": "r²SCAN", "starting_structure": "a calculated one from the Alexandria database"}, "ground_state": {"method": "r²SCAN", "program": "dft", "energy_above_hull_meV_per_atom": 14, "magnetic_order": "none"}, "notes_on_the_results": {"notes": ["Every transition is moved up by 1.44 eV, which makes the least direct gap 9.32 eV, as in HSE06. The band gap in HSE06 is 9.16 eV, and without phonons nothing is absorbed between the two.", "The transition across r²SCAN's least direct gap, at Γ, is allowed: its Kane energy 2|p|²/m is 2.3 eV, as a mean over polarisations (3.4 across c and 0.00 along c). That is summed over the 2 transitions within about 0.03 eV of the lowest. Another strong transition lies only 0.07 eV higher, and isn't counted.", "The polarisations' onsets lie close together: their spread, from where one reaches 1 per μm to where all do, is 0.02 eV.", "Up to 16 eV, the mean ε₂, smoothed, has a peak of 4.1 at 12.7 eV."]}, "run_times": {"this_property": ["HSE06 single point with band energies (9 atoms, 75 k-points, bands at 3 k-points): 20 s on 16 vCPUs (Intel Xeon).", "r²SCAN single point with independent-particle optics, 2 runs (9 atoms, 147 k-points): 7 s (1 k-point for the optics, 38 empty bands) and 83 s (49 empty bands) on 4 vCPUs.", "Together these used 11 vCPU-minutes."]}}